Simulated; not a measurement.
{"formula": "PtS", "space_group": "P4_2/mmc", "property": "relaxed structure and ground state", "method": {"name": "PBE0", "program": "dft", "in_general": "The crystal is relaxed with density functional theory in a plane-wave PAW code, using PBE0, a hybrid functional with a quarter of exact exchange, with spin. DFT starts from a learned potential's guess (PET-MAD or PET-OMat) where that lies near the starting structure, and from the starting structure too where the guess goes far. A few collinear magnetic orders are tried wherever a moment survives, and the relaxation keeps the starting symmetry unless such an order lowers it. All this is at 0 K, for perfectly ordered crystals, without zero-point energy, spin–orbit coupling, a Hubbard U or long-range dispersion forces. Here r²SCAN relaxes each crystal first and searches its magnetic orders. PBE0 then relaxes it again on a coarser k-mesh, and its energy is corrected to the usual mesh by the change that r²SCAN shows between the two. In HSE06, where we tested it, that leaves an error of about 2 meV per atom in an insulator, and up to 20 in a metal. Where both functionals give a crystal no moments and a gap of over 0.15 eV, and r²SCAN shows that the coarser mesh displaces its structure, that is corrected in the same way."}, "values": {"volume_Å3_per_atom": 18.64, "density_g_per_cm3": 10.12, "formation_energy_eV_per_atom": -0.647, "band_gap_eV": 2.38, "least_direct_gap_eV": 2.54, "magnetic_order": "none"}, "structure": {"cell": {"a": 3.508, "c": 6.059}, "sites": [["Pt", "2c", 0, 0.5, 0], ["S", "2e", 0, 0, 0.25]], "relaxed_in": "PBE0", "starting_structure": "a measured one from the Crystallography Open Database", "before_relaxation": {"space_group": "P4_2/mmc", "cell": {"a": 3.47, "c": 6.1}, "sites": [["Pt", "2c", 0, 0.5, 0], ["S", "2e", 0, 0, 0.25]]}}, "measured": ["Measured at an unlisted temperature: a = 3.470 Å and c = 6.100 Å (Bannister, Mineralogical Magazine and Journal of the Mineralogical Society, 1932; COD 1011334). Cells that old were often given in kX units, and so may be 0.2% too short. The relaxed volume is 1.5% larger."], "notes_on_the_results": {"notes": ["Relaxed PtS: space group P4_2/mmc, 4 atoms in the primitive cell, 18.64 Å³ per atom, 10.12 g/cm³", "Neighbours: Pt has 4 S at 2.32 Å [PtS₄ square, angles 82 to 98°]. S has 4 Pt at 2.32 Å. The shortest Pt–Pt distance is 3.51 Å.", "Formation energy: −0.647 eV per atom, from fcc Pt (space group Fm-3m, ferromagnetic in the lowest state that our search found in PBE0, unlike the real metal) and orthorhombic S₈ (space group Fddd).", "Magnetism: no moments. No lower state with moments came from a search in r²SCAN, or from a start with high spins in PBE0.", "r²SCAN had relaxed the crystal to 18.67 Å³ per atom.", "Band gap (PBE0): 2.38 eV, indirect, from M to a point near k = (0.26, 0, 0.5). The least direct gap is 2.54 eV, at M. On this structure r²SCAN's gap is 0.85 eV, and direct. Here k is in the reciprocal axes of the conventional cell."]}, "run_times": {"this_calculation": ["r²SCAN single point, 5 runs (4 atoms): from 2 s (128 k-points) to 7 s (128 k-points, spin-polarised) on 4 vCPUs, summing to 22 s.", "r²SCAN relaxation (4 atoms, 294 k-points, 4 steps): 9 s on 4 vCPUs (Intel Xeon).", "PBE0 single point, 5 runs (4 atoms): from 8 s (128 k-points) to 16 s (128 k-points, spin-polarised) on 16 vCPUs (AMD EPYC), summing to 55 s.", "PBEsol+U single point (4 atoms, 75 k-points, spin-polarised): 5 s on 4 vCPUs (AMD EPYC).", "PBE0 relaxation (4 atoms, 128 k-points, 4 steps): 24 s on 16 vCPUs (AMD EPYC).", "r²SCAN single point with band energies, 3 runs (4 atoms, 294 k-points): from 2 s (bands at 11 k-points) to 5 s (bands at 165 k-points) on 4 vCPUs (AMD EPYC), summing to 9 s.", "PBE0 single point with band energies (4 atoms, 216 k-points, bands at 2 k-points): 9 s on 16 vCPUs (AMD EPYC).", "Together these used 26 vCPU-minutes."]}}